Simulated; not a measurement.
{"formula": "SnCl4", "space_group": "P2_1/c", "property": "Bader charges", "method": {"name": "r²SCAN+rVV10, with Bader's analysis of the density", "program": "our DFT code", "known_error": "In our tests on over 100 crystals, our DFT code's and VASP's mean charges of an element differed by 0.01 e in the median, and by about 0.3 e at most, in perchlorates, where our DFT code's match a calculation with all the electrons."}, "notes": ["A Bader charge is not an oxidation state: in a salt it's usually smaller, and in an alloy it also counts how the atoms share the space.", "Our own script averages the atoms' charges, and gives any maximum of the density on a bond between two like atoms of a non-metal or metalloid to those atoms.", "The values leave out spin–orbit coupling.", "The remaining notes are on the crystal's structure and ground state.", "In a crystal of molecules, the gap in r²SCAN+rVV10 was typically 35 to 45% narrower than by G₀W₀ in our tests."], "structure": {"cell": {"a": 9.62, "b": 6.519, "c": 9.727, "beta": 102.24}, "sites": [["Sn", "4e", 0.2479, 0.0807, 0.3733], ["Cl", "4e", 0.058, 0.077, 0.1842], ["Cl", "4e", 0.1878, 0.5871, 0.0601], ["Cl", "4e", 0.3128, 0.0873, 0.9346], ["Cl", "4e", 0.436, 0.5861, 0.8104]], "relaxed_in": "r²SCAN+rVV10", "starting_structure": "a calculated one from the Materials Project"}, "values": {"mean_charges_e": {"Sn": 2.07, "Cl": -0.52}, "mean_basin_volumes_Å3": {"Sn": 16.0, "Cl": 33.2}}, "ground_state": {"method": "r²SCAN+rVV10", "program": "our DFT code", "energy_above_hull_meV_per_atom": 0, "magnetic_order": "none"}, "run_times": {"this_property": ["Our DFT code, r²SCAN+rVV10 single point with Bader charges (20 atoms, 72 k-points): 19 s on 16 vCPUs (AMD EPYC)."]}}